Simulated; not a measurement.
{"formula": "CuAl", "space_group": "Cmcm", "property": "phonon-limited electrical resistivity", "method": {"name": "Harmonic phonons and their coupling to the electrons by linear response in r²SCAN, without spin–orbit coupling, and then the Boltzmann equation, whose result our own script scales to the converged plasma energy", "program": "dft", "known_error": "In our tests it gave 0.35 to 1.6 times the measured resistivities of 37 compounds, and typically 0.85 times."}, "notes": ["The mesh of phonons stands for a supercell 12 Å wide. The electrons' smearing of 0.4 eV, with which the phonons were calculated, can hide a weak charge-density wave. For the sums over the Fermi surface, the phonons and their coupling were interpolated onto a much denser mesh.", "The resistivity that is given without an axis is the inverse of the conductivity's mean over directions, the mean free path is a mean too, and the plasma energy a root mean square.", "In our tests on 20 superconductors, λ in r²SCAN was typically 1.5 times the value inferred from experiment."], "caution": "Some of these results are doubtful; see the notes after them.", "structure": {"cell": {"a": 2.811, "b": 9.449, "c": 4.004}, "sites": [["Cu", "4c", 0, 0.075, 0.25], ["Al", "4c", 0, 0.3396, 0.25]], "relaxed_in": "r²SCAN", "starting_structure": "a calculated one from the Alexandria database"}, "values": {"resistivity_300K_microohm_cm": 5.2, "resistivity_by_axis_300K_microohm_cm": {"a": 5.0, "b": 6.7, "c": 4.4}, "resistivity_rise_300K_percent_per_K": 0.37, "resistivity_77K_microohm_cm": 0.8, "resistivity_of_8nm_wire_along_best_of_three_axes_300K_microohm_cm": 13, "current_weighted_mean_free_path_300K_nm": 19, "drude_lifetime_300K_fs": 14, "electronic_thermal_conductivity_by_wiedemann_franz_300K_W_per_m_K": 140, "plasma_energy_eV": 8.2, "plasma_energy_by_axis_eV": {"a": 9.1, "b": 6.7, "c": 8.6}, "root_mean_square_fermi_speed_1e6_m_per_s": 1.2, "states_of_both_spins_at_fermi_level_per_eV_per_atom": 0.24, "electron_phonon_coupling_lambda": 0.31, "transport_electron_phonon_coupling": 0.32, "phonon_energy_below_which_half_of_the_transport_coupling_lies_meV": 14, "phonon_energy_below_which_half_of_the_resistivity_at_77K_lies_meV": 11}, "measured": ["Measured on CuAl (body-centered orthorhombic): resistivity 11.4 μΩ cm.", "Measured on CuAl (C2/m): resistivity 8.7 μΩ cm (295 K).", "Measured on CuAl (C2/m): resistivity 11.4 μΩ cm."], "ground_state": {"method": "r²SCAN", "program": "dft", "energy_above_hull_meV_per_atom": 54, "magnetic_order": "none"}, "notes_on_the_results": {"notes": ["In μΩ cm, the resistivity is 1207 times the transport coupling, λ_tr, over the square of the plasma energy in eV, times 0.94 for how fully 300 K excites the phonons, and times 0.97 for the rest: the current favours the states that scatter least, and the bands change within kT of the Fermi level. The rise with temperature and the value at 77 K are by Ziman's formula, which at 77 K lay 10 to 80% above the full Boltzmann equation in our tests.", "The wire is a square one along a, the best of three directions at right angles, whose walls scatter every electron diffusely. Wires in other directions may differ: in our two tests on cubic metals, they gave up to 7% more in NiAl, and about twice as much in ReO₃.", "The mean free path isn't scaled to the converged plasma energy, and its convergence with the mesh for the Fermi surface wasn't checked. With an eighth of the points on the mesh for the Fermi surface, the resistivity comes out within 1%, and the wire's differs by under 1%. The full mesh's density of states is within 3% of the converged one. The phonons' own mesh wasn't refined. At q = (0, 0, 0.5), q = (0, 1, 0.5) and q = (0.5, 0.5, 0.5) in the reciprocal axes of the cell that is given, where a distortion would double the primitive cell, the phonons are merely interpolated, so an instability there could be missed.", "The remaining notes are on the crystal's structure and ground state.", "The crystal's relaxation began in space group P2_1/m with 4 atoms in the primitive cell, and ended within 0.03 Å of the higher symmetry of space group Cmcm.", "The crystal lies 54 meV per atom above another structure of this formula, a measured one (COD 9017528) in space group C2/m."]}, "run_times": {"this_property": ["r²SCAN single point (4 atoms, 162 k-points): 3 s on 4 vCPUs (AMD EPYC).", "r²SCAN relaxation (4 atoms, 756 k-points, 5 steps): 11 s on 4 vCPUs (Intel Xeon).", "r²SCAN relaxation (4 atoms, 4,224 k-points, 4 steps): 11 s on 16 vCPUs (Intel Xeon).", "r²SCAN DFPT electron–phonon coupling with its ground state, Boltzmann resistivity and Eliashberg equations (4 atoms, 972 k-points, 36-point q-mesh, 18,432-point fine k- and q-mesh): 7.6 min on 60 vCPUs (Intel Xeon).", "Together these used 7.7 vCPU-hours."]}}